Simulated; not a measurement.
{"formula": "SrMg2PtZn", "space_group": "I4mm", "property": "electric field gradients and quadrupole couplings", "method": {"name": "r²SCAN", "program": "dft", "known_error": "These runs use's own PAW data, which differ from the ground state's."}, "notes": ["The gradients are for atoms at rest. Vzz is the tensor's principal value of largest size. A coupling is the size of eQVzz/h, for the isotope's tabulated quadrupole moment Q (Stone, IAEA, INDC(NDS)-0833, 2021).", "Spin–orbit coupling is left out, which can move the gradients at and beside Pt. In our tests it moved some heavy elements' by next to nothing, and Bi's in Bi₂Se₃ by over half.", "We haven't compared a gradient at Pt with measurement, so the known error doesn't cover it."], "caution": "Some of these results are doubtful; see the notes after them.", "values": {"sites": {"Sr": {"Vzz_1e21_V_per_m2": 4.82, "asymmetry": 0.0, "isotope": "87Sr", "quadrupole_coupling_size_MHz": 35.5, "highest_NQR_line_MHz": 5.92}, "Mg": {"Vzz_1e21_V_per_m2": -1.09, "asymmetry": 0.68, "isotope": "25Mg", "quadrupole_coupling_size_MHz": 5.27, "highest_NQR_line_MHz": 1.47}, "Pt": {"Vzz_1e21_V_per_m2": -14.7, "asymmetry": 0.0, "Vzz_axis": "along c (towards a neighbouring Zn)"}, "Zn": {"Vzz_1e21_V_per_m2": -6.52, "asymmetry": 0.0, "isotope": "67Zn", "quadrupole_coupling_size_MHz": 19.2, "highest_NQR_line_MHz": 5.77}}}, "structure": {"cell": {"a": 4.374, "c": 11.944}, "sites": [["Sr", "2a", 0, 0, 0], ["Mg", "4b", 0, 0.5, 0.2365], ["Pt", "2a", 0, 0, 0.6051], ["Zn", "2a", 0, 0, 0.3936]], "relaxed_in": "r²SCAN", "starting_structure": "a calculated one from the Open Quantum Materials Database"}, "ground_state": {"method": "r²SCAN", "program": "dft", "energy_above_hull_meV_per_atom": 34, "magnetic_order": "none"}, "notes_on_the_results": {"notes": ["By Löwdin's projections in the DFT code, Pt's d orbitals hold 9.42 electrons, and dxy + dx²−y² − (dxz + dyz)/2 − dz² is +0.03, with z along the axis of Vzz. These counts move charge from anions to cations, so they compare only between sites with like neighbours, and to about 0.03 electron. A positive imbalance makes Vzz more positive, but uneven p orbitals, which aren't counted, often outweigh it.", "The gradient at Pt is what is left of large parts that cancel.", "At Sr, Mg and Zn, a coarser mesh of k-points may change the gradient by up to a quarter, or by 0.04 × 10²¹ V/m² where it is small."]}, "run_times": {"this_property": ["r²SCAN single point with electric field gradients (5 atoms, 4,000 k-points): 2.1 min on 4 vCPUs (Intel Xeon).", "r²SCAN single point with electric field gradients on a coarser k-mesh as a check (5 atoms, 1,728 k-points): 16 s on 4 vCPUs (Intel Xeon).", "r²SCAN single point (5 atoms, 800 k-points): 16 s on 4 vCPUs (AMD EPYC).", "Together these used 11 vCPU-minutes."]}}